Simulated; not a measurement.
{"formula": "La4O4Se3", "space_group": "Amm2", "property": "phonon spectrum", "method": {"name": "harmonic phonons by finite displacements in r²SCAN", "program": "The DFT code for the forces and phonopy 4.13 for the interpolation, with our own scripts for the force constants and sums", "known_error": "In our tests of r²SCAN on insulators without moments, the highest optical frequency at Γ, without any longitudinal shift, was typically 1.3% from the measured one (91 crystals) and the entropy at 298 K 1.2% (62), with nine in ten within about 6 and 4%, but one soft polar mode was 30% too low."}, "notes": ["The force constants are from frozen waves at 12 distinct wavevectors, on a superlattice that is at least 16 Å across.", "The LO–TO splitting is from Born charges and ε∞ found by perturbation theory with r²SCAN.", "The optical frequencies at Γ are without the shift of the longitudinal modes.", "The sums over the modes are given whether or not the crystal survives to each temperature, and leave out anharmonicity and thermal expansion.", "An instability between the calculated wavevectors could be missed, as could a weak one to a uniform strain.", "The Debye temperature is that of a Debye spectrum with the same mean frequency, and can lie far from the usual one, which rests on the sound waves.", "The dispersion's lines are in the reciprocal axes of the conventional cell, and run from Γ up to the wave that doubles the primitive cell. A point with * is interpolated, which is least sure for the lowest branches, and can make a real mode imaginary. At ζ = 0 the longitudinal modes have their shift for that direction.", "Wavevectors q are in the reciprocal axes of the conventional cell.", "The remaining notes are on the crystal's structure and ground state.", "The gap in r²SCAN is typically 20 to 30% too narrow, by our tests."], "values": {"has_imaginary_modes": false, "highest_frequency_cm-1": 523, "optical_frequencies_at_gamma_cm-1": [42, 76, 91, 92, 98, 100, 108, 120, 122, 126, 126, 126, 138, 144, 182, 184, 194, 206, 277, 284, 295, 310, 312, 336, 342, 400, 409, 409, 441, 471], "highest_longitudinal_frequency_at_gamma_cm-1": 508, "frequencies_at_zone_boundary_cm-1": {"q = (0, 0, 1)": [25, 50, 54, 74, 77, 79, 83, 95, 98, 110, 112, 115, 121, 129, 132, 137, 153, 181, 183, 198, 214, 281, 285, 295, 314, 323, 336, 343, 399, 410, 436, 461, 509], "q = (0, 1/2, 1/2)": [32, 84, 94, 98, 101, 104, 107, 113, 115, 118, 122, 122, 128, 139, 146, 160, 177, 193, 200, 206, 210, 257, 274, 275, 281, 320, 327, 335, 355, 430, 448, 490, 521], "q = (1/2, 0, 0)": [36, 47, 49, 50, 65, 83, 95, 99, 112, 114, 120, 121, 124, 136, 136, 144, 150, 164, 176, 191, 212, 291, 292, 296, 311, 341, 358, 362, 406, 422, 429, 452, 454], "q = (1/2, 1/2, 1/2)": [57, 83, 96, 99, 102, 109, 112, 114, 119, 120, 121, 130, 131, 138, 148, 158, 183, 188, 195, 201, 209, 277, 278, 291, 292, 300, 313, 318, 323, 465, 468, 475, 515], "q = (1/2, 0, 1)": [58, 64, 72, 72, 77, 77, 81, 83, 85, 114, 118, 120, 131, 131, 135, 154, 154, 164, 178, 186, 209, 290, 294, 299, 312, 361, 365, 366, 384, 397, 407, 463, 468]}, "dispersion_cm-1": {"(ζ, 0, 0)": {"ζ = 0": [0, 0, 0, 52, 76, 91, 93, 97, 100, 120, 122, 123, 126, 126, 127, 138, 147, 182, 184, 194, 206, 284, 295, 301, 310, 336, 342, 373, 402, 409, 409, 442, 471], "ζ = 1/4*": [16, 26, 44, 61, 68, 73, 99, 103, 105, 119, 119, 121, 125, 131, 137, 137, 146, 174, 181, 193, 209, 287, 292, 298, 321, 325, 355, 376, 395, 408, 431, 439, 469], "ζ = 1/2": [36, 47, 49, 50, 65, 83, 95, 99, 112, 114, 120, 121, 124, 136, 136, 144, 150, 164, 176, 191, 212, 291, 292, 296, 311, 341, 358, 362, 406, 422, 429, 452, 454]}, "(0, ζ, 0)": {"ζ = 0": [0, 0, 0, 42, 77, 91, 92, 97, 108, 111, 122, 125, 126, 126, 130, 138, 144, 182, 184, 194, 206, 277, 295, 310, 312, 336, 337, 400, 401, 409, 441, 454, 471], "ζ = 1/2": [32, 90, 91, 94, 101, 104, 109, 111, 115, 118, 122, 123, 129, 140, 146, 160, 176, 194, 200, 206, 210, 257, 274, 275, 281, 321, 325, 335, 355, 432, 447, 490, 521], "ζ = 1": [25, 50, 54, 74, 77, 79, 83, 95, 98, 110, 112, 115, 121, 129, 132, 137, 153, 181, 183, 198, 214, 281, 285, 295, 314, 323, 336, 343, 399, 410, 436, 461, 509]}, "(0, 0, ζ)": {"ζ = 0": [0, 0, 0, 42, 76, 91, 92, 97, 100, 108, 120, 124, 126, 126, 138, 144, 161, 182, 184, 194, 207, 277, 284, 296, 312, 312, 336, 342, 400, 409, 441, 471, 508], "ζ = 1/2": [15, 34, 47, 54, 79, 83, 85, 93, 98, 110, 115, 123, 126, 130, 137, 145, 149, 181, 184, 196, 211, 279, 285, 295, 313, 317, 336, 342, 399, 409, 438, 466, 509], "ζ = 1": [25, 50, 54, 74, 77, 79, 83, 95, 98, 110, 112, 115, 121, 129, 132, 137, 153, 181, 183, 198, 214, 281, 285, 295, 314, 323, 336, 343, 399, 410, 436, 461, 509]}}, "density_of_states": {"bin_width_cm-1": 40, "percent_of_modes": [1, 9, 21, 19, 10, 4, 3, 12, 6, 3, 3, 6, 3, 0]}, "mean_frequency_cm-1": 211, "mean_frequency_by_element_cm-1": {"La": 134, "O": 354, "Se": 124}, "debye_temperature_of_the_mean_frequency_K": 406, "widest_gap_cm-1": 40, "branch_groups": [{"branches": 21, "range_cm-1": [0, 214], "kinetic_energy_percent": {"La": 55, "Se": 43}}, {"branches": 12, "range_cm-1": [254, 523], "kinetic_energy_percent": {"O": 96}}], "zero_point_energy_meV_per_atom": 39.3, "vibrational_free_energy_meV_per_atom": {"50 K": 39, "100 K": 35, "200 K": 18, "298 K": -9, "600 K": -133, "1000 K": -357}, "vibrational_entropy_J_per_K_mol_atoms": {"50 K": 3.4, "100 K": 10.4, "200 K": 22.2, "298 K": 30.7, "600 K": 47.1, "1000 K": 59.6}, "isochoric_heat_capacity_J_per_K_mol_atoms": {"50 K": 6.7, "100 K": 13.7, "200 K": 20.1, "298 K": 22.4, "600 K": 24.2, "1000 K": 24.7}, "isochoric_specific_heat_at_298_K_J_per_g_K": 0.287, "mean_on_site_force_constant_N_per_m": {"La": 179, "O": 126, "Se": 81}, "rms_displacement_along_one_axis_at_298_K_Å": {"La": 0.077, "O": 0.088, "Se": 0.106}, "rms_displacement_along_one_axis_at_0_K_Å": {"La": 0.033, "O": 0.058, "Se": 0.045}, "rms_displacement_by_axis_at_298_K_Å": {"La": {"a": 0.079, "b": 0.071, "c": 0.08}, "O": {"a": 0.085, "b": 0.08, "c": 0.097}, "Se": {"a": 0.127, "b": 0.093, "c": 0.095}}}, "structure": {"cell": {"a": 8.57, "b": 4.107, "c": 13.242}, "sites": [["La", "2a", 0, 0, 0], ["La", "2b", 0.5, 0, 0.0174], ["La", "4c", 0.2368, 0, 0.6844], ["O", "2a", 0, 0, 0.5864], ["O", "2b", 0.5, 0, 0.6148], ["O", "4c", 0.2439, 0, 0.0892], ["Se", "2a", 0, 0, 0.3105], ["Se", "4c", 0.3549, 0, 0.3568]], "relaxed_in": "r²SCAN", "starting_structure": "a measured one from the Crystallography Open Database"}, "ground_state": {"method": "r²SCAN", "program": "dft", "energy_above_hull_meV_per_atom": 0, "magnetic_order": "none"}, "notes_on_the_results": {"notes": ["The zone's boundary is listed only where a wave doubles the cell. The softest mode there has 60% of its kinetic energy on La and 33% on Se, and moves the atoms mostly along a."]}, "run_times": {"this_property": ["r²SCAN single point, 23 runs (11 atoms, 96 k-points): 29 to 72 s each on 4 vCPUs (AMD EPYC), summing to 21 min.", "r²SCAN single point, 71 runs (22 atoms, 48 k-points): 22 to 44 s each on 16 vCPUs (AMD EPYC), summing to 32 min.", "r²SCAN single point, 107 runs (44 atoms, 24 k-points): 30 to 84 s each on 16 vCPUs (AMD EPYC), summing to 76 min.", "r²SCAN DFPT permittivity and Born charges with their ground state (11 atoms, 80 k-points, 605-point k-mesh for the density and further k-points of its own for the field's response): 2.2 min on 16 vCPUs (AMD EPYC).", "phonopy, phonon spectrum and thermal properties from given force constants (11 atoms): 3 s on 4 vCPUs (AMD EPYC).", "phonopy, phonon density of states from given force constants (11 atoms): 2 s on 4 vCPUs (AMD EPYC).", "phonopy, phonon dispersion from given force constants (11 atoms): 1 s on 4 vCPUs (AMD EPYC).", "Together these used 31 vCPU-hours."]}}